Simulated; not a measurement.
{"formula": "La6Ni2Al", "space_group": "Immm", "property": "relaxed structure and formation energy", "method": {"name": "r²SCAN", "program": "dft", "known_error": "On alloys and other crystals with few anions or none in our tests, it missed measured formation enthalpies by 0.05 eV per atom and volumes by 1.5% on average. Its competing phases and elements may have used any of our builds. Put on one zero, their energies agreed within 0.13 meV per atom in nine of ten, but about one magnetic run in fifty ended in another state."}, "notes": ["A learned potential took the relaxation's first steps, and DFT finished it. No distortion of lower symmetry was looked for, except any that an order of spins or orbitals brings, so the crystal may be unstable against one.", "The hull is built from a list of measured and predicted phases of these elements, in the same method. Most of those were relaxed by a learned potential and then loosely by DFT, which in a few left the potential's cell as it was.", "In our tests the cohesive energies of 22 transition metals missed by 0.4 eV per atom on average, and a compound carries its elements' errors in proportion.", "The states at the Fermi level are averaged over about 0.1 eV.", "A label such as La1 counts that element's sites, in the structure's order.", "The formation energy is relative to double hcp La, ferromagnetic fcc Ni and fcc Al.", "Our list of phases has no other structure of this formula, so none was compared."], "structure": {"cell": {"a": 9.487, "b": 10.358, "c": 10.634}, "sites": [["La", "8l", 0, 0.306, 0.2286], ["La", "8m", 0.1869, 0, 0.1647], ["La", "8n", 0.2977, 0.3301, 0], ["Ni", "4g", 0, 0.2228, 0], ["Ni", "4i", 0, 0, 0.3621], ["Al", "2b", 0, 0.5, 0.5], ["Al", "2d", 0.5, 0, 0.5]], "relaxed_in": "r²SCAN", "before_relaxation": {"source": "a calculated one from the Alexandria database", "space_group": "Immm", "cell": {"a": 9.532, "b": 10.301, "c": 10.601}, "sites": [["La", "8l", 0, 0.3088, 0.2349], ["La", "8m", 0.187, 0, 0.1647], ["La", "8n", 0.2933, 0.3283, 0], ["Ni", "4g", 0, 0.2159, 0], ["Ni", "4i", 0, 0, 0.3685], ["Al", "2b", 0, 0.5, 0.5], ["Al", "2d", 0.5, 0, 0.5]]}}, "values": {"formation_energy_eV_per_atom": -0.249, "energy_above_hull_meV_per_atom": 10, "cohesive_energy_eV_per_atom": 4.3, "band_gap_eV": 0.0, "states_at_fermi_level_per_eV_per_atom": 0.77, "unenhanced_sommerfeld_coefficient_mJ_per_K2_per_mol_of_atoms": 1.81, "density_g_per_cm3": 6.22, "volume_Å3_per_atom": 29.03, "magnetic_order": "none", "dimensions_of_bonding": 3, "is_polar": false, "nearest_neighbours_Å": {"La–Ni": 2.58, "Ni–Al": 2.87, "La–Al": 3.15}, "neighbours": {"La1": "2 Ni at 2.58 and 3.47 Å, 2 Al at 3.15 and 3.52 Å and 9 La at 3.69 to 4.02 Å", "La2": "3 Ni (1 at 2.75 and 2 at 3.40 Å), 1 Al at 3.45 Å and 10 La at 3.50 to 3.98 Å", "La3": "3 Ni (2 at 2.99 and 1 at 3.04 Å), 2 Al at 3.33 and 3.92 Å and 10 La at 3.52 to 3.98 Å", "Ni1": "8 La (2 at 2.58, 2 at 3.04 and 4 at 3.40 Å) and 1 Al at 2.87 Å", "Ni2": "8 La (2 at 2.75, 4 at 2.99 and 2 at 3.47 Å) and 1 Ni at 2.93 Å", "Al1": "12 La (4 at 3.45, 4 at 3.52 and 4 at 3.92 Å) [icosahedron]", "Al2": "2 Ni at 2.87 Å and 8 La (4 at 3.15 and 4 at 3.33 Å)"}, "lowest_mixture_of_other_formulas": [{"formula": "La7Ni3", "space_group": "P6_3mc", "share_of_atoms": 0.598, "formation_energy_eV_per_atom": -0.2, "structure_is_from": "the Materials Project"}, {"formula": "La3Al", "space_group": "P6_3/mmc", "share_of_atoms": 0.274, "formation_energy_eV_per_atom": -0.259, "structure_is_from": "the Materials Project"}, {"formula": "LaNiAl", "space_group": "C2/m", "share_of_atoms": 0.128, "formation_energy_eV_per_atom": -0.532, "structure_is_from": "OQMD"}], "energy_above_that_mixture_meV_per_atom": 10}, "notes_on_the_results": {"notes": ["The relaxed crystal is itself among the listed phases, one from Alexandria.", "No lower state came from starting with parallel or opposed spins."]}, "run_times": {"relaxation_and_ground_state": ["The learned potential PET-OMat, first guess at the structure, which DFT may not use (18 atoms): 8 s on 4 vCPUs (AMD EPYC).", "r²SCAN single point, 2 runs (18 atoms): 25 s (72 k-points, light settings) and 56 s (3×3×3 k-mesh, spin-polarised) on 4 vCPUs (Intel Xeon).", "r²SCAN single point, 19 runs (18 atoms): from 11 s to 95 s (both of those: 72 k-points, spin-polarised, light settings) on 16 vCPUs, summing to 9.6 min.", "r²SCAN relaxation (18 atoms, 72 k-points, 6 steps): 31 s on 16 vCPUs (Intel Xeon).", "r²SCAN single point with band energies (18 atoms, 96 k-points, bands at 107 k-points): 64 s on 16 vCPUs (Intel Xeon).", "Together these used 3.1 vCPU-hours."]}}